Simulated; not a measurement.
{"formula": "HfZn3", "space_group": "R-3m", "property": "optical response and colour of a metal", "method": {"name": "r²SCAN", "program": "dft", "known_error": "In our tests on 21 metals, its reflectance near 633 nm missed the measured one by 4 percentage points in the median, but by 19 to 28 in copper, TiN and AuAl₂, and in an earlier test by 38 in VN."}, "notes": ["The spectrum is that of independent particles, without local fields or spin–orbit coupling. The free electrons' damping isn't calculated, but taken as 0.1 eV. The transitions between bands are smeared by 0.1 eV, and their lifetimes, which would smooth peaks and dips, are left out.", "A reflectance is a flat surface's at normal incidence, and the colour is that of its mirror reflection in daylight. They and ε are means over polarisations. The film is free-standing and has that mean ε, and the sunlight is AM1.5G. The sphere is far smaller than the wavelength, and a value for a range is a mean over photon energy.", "The lowest plasmon is taken as the first energy at which ε₁ rises through zero with an ε₂ under 2, or under 5 if that zero is sharp. The strongest peak of energy loss can lie far higher. Over 8 eV ε₁ often grazes zero, so the plasmon can be many eV wide, and another zero could have counted. Its energy hasn't been tested against measurement."], "caution": "The crystal's structure or ground state is in some doubt; see the notes after the results.", "structure": {"cell": {"a": 5.708, "c": 20.098}, "sites": [["Hf", "3a", 0, 0, 0], ["Hf", "6c", 0, 0, 0.218], ["Zn", "9e", 0.5, 0, 0], ["Zn", "18h", 0.1583, 0.8417, 0.5562]], "relaxed_in": "r²SCAN", "starting_structure": "a calculated one from the Alexandria database"}, "values": {"unscreened_plasma_energy_of_free_electrons_eV": 3.92, "least_unscreened_plasma_energy_over_polarisations_eV": 3.85, "polarisation_of_plasmon_and_onset": "none, as they are those of the mean ε", "lowest_plasmon_eV": 14.38, "interband_onset_eV": null, "reflectance_percent": {"450 nm": 45, "550 nm": 54, "633 nm": 56, "650 nm": 57}, "permittivity_at_633_nm": {"ε1": -2.7, "ε2": 18}, "interband_ε2": {"0.5 eV": 62, "0.75 eV": 51, "1 eV": 43, "1.25 eV": 31, "1.5 eV": 26, "2 eV": 18, "3 eV": 12, "5 eV": 11}, "plasmonic_quality_−ε1/ε2_at_633_nm": 0.15, "colour_CIELAB": {"L*": 79, "a*": 0, "b*": 9, "C*": 9}, "sunlight_absorbed_by_an_opaque_piece_percent": 40, "daylight_through_a_10_nm_film_percent": 28, "width_of_hyperbolic_range_eV": 0.0, "absorption_of_a_small_sphere_in_water_um2_per_um3": {"400 to 700 nm": 18, "700 to 1350 nm": 5.0}, "mean_interband_ε2_from_800_to_2500_nm": 41}, "ground_state": {"method": "r²SCAN", "program": "dft", "energy_above_hull_meV_per_atom": 17, "magnetic_order": "none"}, "notes_on_the_results": {"notes": ["The free electrons' plasma energy is 3.92 eV (3.9 across c and 4.1 along c). The mean ε₁ first rises through zero at 2.65 eV, but with an ε₂ of 12 that is too damped to count as a plasmon. The lowest zero that is sharp, or has little loss, is the plasmon at 14.38 eV.", "Up to 8 eV, the mean ε₂ of the transitions between bands has a local peak of 12 at 5.7 eV. It is already over 1 at 0.3 eV, the lowest energy that is looked at, so no onset is given. A clear window, in which it stays under 1 just above the plasmon, is looked for only where the plasmon lies under 5 eV.", "At 633 nm, by axis, ε is −4.9 + 17i across c and 1.5 + 21i along c. Depending on the polarisation, it reflects 57% across c and 54% along c, a contrast of 4 points by the unrounded values.", "The absorption of a small sphere of it in water has no strong, clear peak between 0.5 and 5 eV, but rises to 43 μm² per μm³ by 5 eV. The sphere's plasmon needs ε₁ near −3.5 and a small ε₂.", "From 4.91 eV to 5.66 eV, ε₁ is negative for one polarisation and positive for another, and that is the widest of several such stretches. But to count as hyperbolic it has to be larger in size than ε₂ in both, and no such range is 0.05 eV wide. Within that stretch it comes nearest at 5.48 eV, where ε is 1.2 + 10i across c and −3.9 + 11i along c.", "The remaining notes are on the crystal's structure and ground state.", "Another structure of this formula, one from the Materials Project in space group P6_3/mmc, lies 9 meV per atom below the crystal."]}, "run_times": {"this_property": ["r²SCAN single point with independent-particle optics (12 atoms, 320 k-points, 168 bands, k·p interpolation between the k-points): 3.3 min on 4 vCPUs (Intel Xeon)."]}}